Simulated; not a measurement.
{"formula": "Zn3P2", "space_group": "P4_2/nmc", "property": "relaxed structure and ground state", "method": {"name": "PBEsol", "program": "VASP 6.6.1", "in_general": "The crystal is relaxed with density functional theory in VASP, a plane-wave PAW code, using PBEsol, a GGA functional, with spin. DFT starts from a learned potential's guess (PET-MAD or PET-OMat) where that lies near the starting structure, and from the starting structure too where the guess goes far. A few collinear magnetic orders are tried wherever a moment survives, and the relaxation keeps the starting symmetry unless such an order lowers it. All this is at 0 K, for perfectly ordered crystals, without zero-point energy, spin–orbit coupling, a Hubbard U or long-range dispersion forces. VASP gives the energies, forces and stresses, and our own optimiser moves the atoms and the cell, with the stress corrected for the finite cutoff."}, "structure": {"origin_choice": 2, "cell": {"a": 7.987, "c": 11.218}, "sites": [["Zn", "8g", 0.25, 0.0294, 0.1348], ["Zn", "8g", 0.25, 0.5021, 0.3941], ["Zn", "8g", 0.25, 0.5297, 0.8601], ["P", "4c", 0.75, 0.25, 0.0011], ["P", "4d", 0.25, 0.25, 0.4958], ["P", "8f", 0.0021, 0.9979, 0.25]], "relaxed_in": "PBEsol", "starting_structure": "a measured one from the Crystallography Open Database", "before_relaxation": {"space_group": "P4_2/nmc", "origin_choice": 2, "cell": {"a": 8.078, "c": 11.397}, "sites": [["Zn", "8g", 0.25, 0.0325, 0.1334], ["Zn", "8g", 0.25, 0.5033, 0.3962], ["Zn", "8g", 0.25, 0.5324, 0.8568], ["P", "4c", 0.75, 0.25, 0.0029], ["P", "4d", 0.25, 0.25, 0.4943], ["P", "8f", 0.0043, 0.9957, 0.25]]}}, "values": {"volume_Å3_per_atom": 17.89, "density_g_per_cm3": 4.79, "formation_energy_eV_per_atom": -0.172, "band_gap_eV": 0.24, "least_direct_gap_eV": 0.24, "magnetic_order": "none"}, "measured": ["Measured at an unlisted temperature: a = 8.078 Å and c = 11.397 Å (Zhurnal Strukturnoi Khimii 45, 889, 2004; COD 1539991). The relaxed volume is 3.8% smaller. In the measured cell, the relaxed fractional coordinates put every atom within 0.05 Å of its measured place."], "notes_on_the_results": {"notes": ["Relaxed Zn₃P₂: space group P4_2/nmc, 40 atoms in the primitive cell, 17.89 Å³ per atom, 4.79 g/cm³", "Neighbours: Zn1 has 4 P (1 at 2.35, 2 at 2.38 and 1 at 2.70 Å) and 3 Zn (1 at 2.92 and 2 at 3.00 Å) [ZnP₄ tetrahedron, uneven bonds, angles 103 to 116°]. Zn2 has 4 P (1 at 2.31, 1 at 2.32 and 2 at 2.56 Å) and 5 Zn (1 at 2.92, 2 at 3.00 and 2 at 3.03 Å) [ZnP₄ tetrahedron, uneven bonds, angles 102 to 119°]. Zn3 has 4 P (1 at 2.35, 2 at 2.38 and 1 at 2.70 Å) and 3 Zn (2 at 3.03 and 1 at 3.12 Å) [ZnP₄ tetrahedron, uneven bonds, angles 102 to 116°]. P1 has 6 Zn (2 at 2.32, 2 at 2.35 and 2 at 2.70 Å). P2 has 6 Zn (2 at 2.31, 2 at 2.35 and 2 at 2.70 Å). P3 has 6 Zn (4 at 2.38 and 2 at 2.56 Å).", "Formation energy: −0.172 eV per atom, from hcp Zn (space group P6_3/mmc) and black P (space group Cmce; measured enthalpies usually start from red P or else from white P, which lies higher).", "Magnetism: no moments survive from a start with parallel spins.", "Band gap (PBEsol): 0.24 eV, direct, at Γ."]}, "run_times": {"this_calculation": ["The learned potential PET-MAD, first guess at the structure, which DFT may not use (40 atoms): 10 s on 4 vCPUs (AMD EPYC).", "VASP, PBEsol single point, 3 runs (40 atoms): from 3.0 min (8 k-points, spin-polarised, light settings) to 4.7 min (36 k-points) on 32 vCPUs (AMD EPYC), summing to 12 min.", "The learned potential PET-OMat, finite-difference Hessian to precondition DFT's relaxation (40 atoms): 13 s on 4 vCPUs (Intel Xeon).", "VASP, PBEsol relaxation (40 atoms, 18 k-points, 4 steps): 9.0 min on 32 vCPUs (AMD EPYC).", "VASP, PBEsol single point with band energies (40 atoms, 36 k-points, bands at 49 k-points): 12 min on 32 vCPUs (AMD EPYC).", "Together these used 18 vCPU-hours."]}}